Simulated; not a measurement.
{"material": "amorphous SiO₂/largely crystalline HfO₂ with an oxide layer of 75% Lu and 25% Sn", "family": "dipole layers between amorphous silica and largely crystalline hafnia", "design": {"dopant": "Sn", "codopant": "Lu", "share": 75}, "added_cations_1e14_per_cm2": {"Lu": 5.44, "Sn": 1.81}, "method": "Learned potentials made this structure. NEP89 quenched the two films, and PET-MAD relaxed them, and then, with every mass set to 25 u, melted the middle of the stack at 5000 K, held it at 3200 K for 4.5 ps, cooled it to 1400 K in 9 ps and then to 100 K, and relaxed it. r²SCAN at 500 eV (PAW, Γ point, dipole correction) then relaxed it for up to 12 steps, towards 0.12 eV/Å. Atoms tagged 0 stayed where the potentials put them, and those tagged 2 moved as one body. The undoped stacks' and crystalline oxides' values were calculated beforehand in the DFT code, with the same PAW files. A threshold shift is the vacuum step of a blank, which is the same stack with a layer of HfO₂, less this stack's.", "check_against_measurements": "This method missed its check: for six elements, differences between mean shifts were 0.32 V off, where 0.25 was allowed and predicting no change gives 0.44. That supports a large change's direction, and not its size. The other quantities are unchecked. No measured shift was compared for Lu. No measured shift was compared for Sn.", "limits": "There is no silicon channel, gate metal or fixed charge, and the layer was put at the interface by hand. The potentials have no explicit long-range electrostatics. PET-MAD's energies favour large dipoles more than r²SCAN's do, so it probably exaggerates differences between layers. The slab's free faces can set its gap. The melt's height is fixed by an assumed volume for each oxide, which the added thickness mostly repeats.", "note": "This is one small glass. Its step scatters from glass to glass by 0.6 to 1.2 V, depending on the layer, so only the mean of many is a prediction. A state's shares are as the DFT code divides it among the atoms, and another division would give other shares.", "zero_of_the_shifts": "The blank only adds HfO₂ to HfO₂, which should shift nothing, yet its vacuum step lies 0.26 ± 0.05 V from that of the stack with no layer, for an unknown cause. So the zero of these shifts is unsure by about that much, and those from the blank were mostly more negative than the measured ones.", "threshold_shift_of_all_cells_V": {"mean": -0.332, "standard_error": 0.072, "cells": 120, "mean_from_the_stack_with_no_layer": -0.061}, "r2SCAN": {"vacuum_step_hafnia_less_silica_eV": -1.646, "slab_gap_eV": 3.575, "highest_filled_state_shares": {"Si": 0.03, "O": 0.92, "Hf": 0.0, "Lu": 0.05, "Sn": 0.0}, "lowest_empty_state_shares": {"Si": 0.03, "O": 0.57, "Hf": 0.1, "Lu": 0.05, "Sn": 0.25}, "threshold_shift_V": -0.267, "largest_force_left_eV_per_angstrom": 0.086, "dopants": {"Lu": {"effective_coordination_number": 5.24, "oxygen_bond_angstrom": 2.206, "share_of_its_oxygens_on_Si": 0.43, "share_of_its_oxygens_on_Hf": 0.52}, "Sn": {"effective_coordination_number": 4.78, "oxygen_bond_angstrom": 2.013, "share_of_its_oxygens_on_Si": 0.4, "share_of_its_oxygens_on_Hf": 0.6}}, "Si_O_Si_bridges": 41, "oxygens_on_one_Si": 14, "O_O_bonds": 0}, "structure_from_the_learned_potentials": {"cell_angstrom": [10.5, 10.5, 29.0], "elements": "Si Si O O O O Si Si O Si Si Si O O Si O O O O O Si Si Si O Si Si O O Si Si O Si O O O O O Si Si O O O O O O O O O O O Si O Si O O O Si O O O Si O O O O O O O O Si Si O O O O O O O O Hf Hf O Hf Hf O O Hf O O Hf Hf O O O Hf O O O O O O O Hf O O Hf Hf Hf Hf O O Hf Hf O O O Hf Hf O O O O O O Hf O O Hf Hf O O O O Hf O O Hf O O O Hf O Hf O O O O O O Lu O Lu O Lu Lu Lu O Sn O Lu O O O Sn O", "tags": "010100010111011111010101011000001110111100011011101101011010000110011010122222112222222112211212121211111112222112212221112122121212211111221111111111111111111111111", "positions_angstrom": [[0.085, 1.847, 6.251], [1.015, 8.121, 9.283], [5.733, 1.923, 8.914], [1.646, 2.977, 11.772], [9.48, 2.924, 5.62], [9.494, 8.159, 6.191], [8.336, 3.964, 6.247], [1.781, 10.098, 11.663], [6.788, 7.422, 5.961], [2.919, 2.297, 11.002], [6.855, 1.97, 10.072], [3.211, 8.105, 13.323], [6.843, 3.628, 5.672], [5.88, 6.03, 11.14], [5.038, 7.412, 11.178], [0.468, 2.722, 15.995], [7.037, 7.378, 13.771], [7.873, 9.654, 12.821], [8.656, 5.58, 6.142], [5.689, 8.798, 11.769], [0.212, 9.227, 6.542], [0.131, 3.766, 11.536], [4.4, 2.756, 8.518], [9.914, 3.151, 12.906], [8.275, 7.118, 6.623], [8.711, 6.925, 9.748], [1.285, 8.929, 10.66], [4.267, 8.167, 5.18], [3.259, 9.254, 5.93], [3.869, 7.798, 8.298], [1.657, 8.867, 5.818], [5.261, 3.991, 5.933], [7.782, 4.927, 12.635], [8.182, 5.428, 10.03], [0.655, 0.156, 12.684], [4.216, 2.88, 5.308], [3.741, 7.104, 12.125], [4.685, 1.782, 13.392], [8.171, 8.016, 12.779], [3.431, 3.17, 9.746], [1.594, 2.156, 5.702], [10.28, 0.24, 6.055], [2.362, 7.375, 8.726], [4.715, 7.862, 9.658], [3.015, 9.546, 12.581], [8.092, 7.309, 8.243], [8.299, 1.67, 9.404], [1.32, 4.846, 17.301], [6.722, 3.425, 10.775], [3.715, 9.208, 7.5], [7.133, 4.957, 11.192], [8.242, 7.716, 11.13], [5.203, 6.975, 5.859], [2.434, 0.782, 10.722], [8.313, 3.641, 7.827], [6.588, 0.736, 11.076], [6.446, 10.143, 12.232], [0.012, 2.103, 7.852], [10.316, 7.066, 9.548], [4.516, 6.73, 7.298], [3.172, 1.799, 5.979], [5.078, 5.465, 5.233], [3.427, 1.845, 7.59], [0.403, 5.31, 11.773], [10.084, 3.383, 10.046], [3.462, 0.288, 5.422], [4.916, 3.97, 7.545], [9.62, 7.73, 13.43], [4.318, 8.182, 14.487], [9.313, 2.744, 8.721], [1.661, 3.842, 16.072], [0.502, 9.185, 8.161], [2.933, 0.744, 18.07], [4.379, 4.303, 22.008], [1.902, 2.548, 23.765], [4.711, 6.053, 23.819], [9.961, 2.546, 23.82], [1.902, 6.05, 23.766], [6.007, 2.831, 19.764], [9.99, 6.189, 17.369], [3.268, 9.55, 22.292], [7.151, 9.552, 23.764], [5.856, 7.799, 23.394], [0.604, 4.295, 23.395], [4.378, 0.801, 22.008], [1.851, 7.801, 21.807], [0.604, 7.797, 23.394], [8.35, 2.464, 15.76], [5.241, 8.066, 19.499], [0.607, 0.796, 23.395], [8.519, 9.549, 22.292], [3.7, 4.325, 18.536], [8.336, 6.018, 20.28], [9.631, 0.798, 22.007], [4.406, 2.379, 18.717], [7.101, 7.796, 21.807], [0.446, 9.403, 19.609], [1.902, 9.548, 23.765], [8.012, 0.975, 17.914], [7.153, 6.052, 23.767], [1.805, 4.371, 14.566], [2.959, 2.447, 20.161], [7.182, 7.561, 19.6], [0.125, 0.74, 17.991], [5.64, 7.918, 17.147], [1.725, 7.884, 19.71], [1.83, 4.431, 19.474], [3.267, 6.052, 22.293], [5.854, 0.799, 23.395], [4.71, 9.549, 23.819], [7.149, 2.548, 23.764], [4.353, 9.414, 18.273], [4.981, 3.981, 15.861], [9.962, 6.047, 23.817], [1.851, 4.3, 21.809], [4.785, 10.462, 16.415], [8.518, 2.546, 22.293], [8.518, 6.047, 22.292], [4.708, 2.553, 23.82], [8.482, 2.494, 20.159], [0.604, 6.188, 19.238], [8.483, 7.426, 18.071], [9.629, 4.295, 22.008], [2.951, 7.909, 18.071], [3.268, 2.552, 22.292], [7.101, 0.799, 21.808], [0.66, 2.834, 19.125], [5.853, 4.301, 23.396], [9.592, 2.417, 17.514], [7.098, 4.301, 21.809], [8.848, 4.306, 18.058], [1.851, 0.802, 21.807], [9.629, 7.798, 22.005], [7.161, 0.961, 19.747], [7.978, 9.524, 19.928], [1.324, 0.221, 15.355], [7.515, 4.292, 19.631], [3.25, 1.504, 14.104], [4.38, 7.801, 22.006], [9.961, 9.547, 23.819], [1.461, 0.791, 19.544], [3.083, 6.171, 20.124], [4.372, 6.342, 18.361], [2.999, 9.619, 20.087], [5.353, 0.478, 19.1], [5.699, 0.481, 13.464], [5.474, 2.918, 14.227], [4.261, 5.808, 16.361], [6.547, 5.205, 15.438], [9.387, 9.47, 17.893], [1.777, 7.696, 13.96], [7.077, 0.815, 15.952], [8.707, 9.923, 15.831], [0.554, 6.011, 13.699], [10.499, 9.13, 14.842], [0.96, 1.951, 13.812], [9.718, 5.521, 15.443], [5.756, 7.109, 15.315], [3.06, 2.937, 16.375], [8.277, 4.239, 14.511], [6.187, 5.683, 18.942], [4.256, 2.26, 11.928], [5.658, 2.64, 17.067], [3.041, 0.808, 16.007], [0.131, 7.986, 16.716]]}, "structure_after_r2SCAN": {"cell_angstrom": [10.5, 10.5, 29.0], "elements": "Si Si O O O O Si Si O Si Si Si O O Si O O O O O Si Si Si O Si Si O O Si Si O Si O O O O O Si Si O O O O O O O O O O O Si O Si O O O Si O O O Si O O O O O O O O Si Si O O O O O O O O Hf Hf O Hf Hf O O Hf O O Hf Hf O O O Hf O O O O O O O Hf O O Hf Hf Hf Hf O O Hf Hf O O O Hf Hf O O O O O O Hf O O Hf Hf O O O O Hf O O Hf O O O Hf O Hf O O O O O O Lu O Lu O Lu Lu Lu O Sn O Lu O O O Sn O", "tags": "010100010111011111010101011000001110111100011011101101011010000110011010122222112222222112211212121211111112222112212221112122121212211111221111111111111111111111111", "positions_angstrom": [[0.085, 1.847, 6.251], [1.012, 8.095, 9.25], [5.733, 1.923, 8.914], [1.714, 2.897, 11.716], [9.48, 2.924, 5.62], [9.494, 8.159, 6.191], [8.336, 3.964, 6.247], [1.844, 10.052, 11.562], [6.788, 7.422, 5.961], [2.94, 2.218, 10.881], [6.888, 1.934, 10.026], [3.402, 8.141, 13.201], [6.843, 3.628, 5.672], [5.966, 5.986, 11.042], [5.145, 7.374, 11.099], [0.698, 2.78, 15.821], [7.268, 7.381, 13.676], [8.02, 9.652, 12.713], [8.656, 5.58, 6.142], [5.82, 8.734, 11.719], [0.212, 9.227, 6.542], [0.236, 3.749, 11.466], [4.4, 2.756, 8.518], [10.035, 3.181, 12.854], [8.275, 7.118, 6.623], [8.766, 6.879, 9.681], [1.265, 8.856, 10.655], [4.267, 8.167, 5.18], [3.259, 9.254, 5.93], [3.869, 7.798, 8.298], [1.657, 8.867, 5.818], [5.261, 3.991, 5.933], [7.903, 4.936, 12.536], [8.254, 5.378, 9.953], [0.766, 0.088, 12.649], [4.216, 2.88, 5.308], [3.86, 7.057, 12.057], [4.813, 1.766, 13.177], [8.362, 8.018, 12.66], [3.394, 3.205, 9.695], [1.594, 2.156, 5.702], [10.28, 0.24, 6.055], [2.362, 7.375, 8.726], [4.76, 7.878, 9.622], [3.154, 9.543, 12.399], [8.092, 7.309, 8.243], [8.324, 1.635, 9.355], [1.625, 4.897, 17.078], [6.793, 3.373, 10.764], [3.715, 9.208, 7.5], [7.215, 4.916, 11.118], [8.332, 7.704, 11.034], [5.203, 6.975, 5.859], [2.395, 0.731, 10.559], [8.313, 3.641, 7.827], [6.66, 0.65, 10.96], [6.572, 10.09, 12.139], [0.012, 2.103, 7.852], [10.36, 6.988, 9.449], [4.516, 6.73, 7.298], [3.172, 1.799, 5.979], [5.078, 5.465, 5.233], [3.427, 1.845, 7.59], [0.574, 5.282, 11.631], [10.102, 3.351, 10.034], [3.462, 0.288, 5.422], [4.916, 3.97, 7.545], [9.836, 7.733, 13.243], [4.554, 8.251, 14.311], [9.313, 2.744, 8.721], [1.917, 3.868, 15.865], [0.502, 9.185, 8.161], [3.196, 0.747, 17.83], [4.694, 4.32, 21.702], [2.218, 2.564, 23.46], [5.026, 6.069, 23.513], [10.276, 2.562, 23.514], [2.218, 6.067, 23.46], [6.312, 2.848, 19.443], [10.273, 6.223, 17.148], [3.584, 9.566, 21.986], [7.466, 9.568, 23.458], [6.172, 7.815, 23.088], [0.92, 4.312, 23.089], [4.694, 0.817, 21.703], [2.166, 7.817, 21.501], [0.919, 7.813, 23.088], [8.608, 2.419, 15.514], [5.516, 8.069, 19.248], [0.922, 0.812, 23.089], [8.834, 9.565, 21.986], [4.019, 4.338, 18.248], [8.632, 6.037, 19.98], [9.946, 0.814, 21.702], [4.7, 2.384, 18.421], [7.417, 7.813, 21.501], [0.74, 9.424, 19.369], [2.218, 9.564, 23.46], [8.253, 0.956, 17.629], [7.468, 6.068, 23.461], [2.065, 4.392, 14.361], [3.268, 2.469, 19.874], [7.453, 7.571, 19.312], [0.368, 0.775, 17.794], [5.914, 7.934, 16.917], [2.001, 7.9, 19.417], [2.135, 4.448, 19.192], [3.583, 6.069, 21.987], [6.169, 0.815, 23.089], [5.026, 9.565, 23.513], [7.464, 2.564, 23.458], [4.628, 9.422, 18.025], [5.184, 3.988, 15.581], [10.277, 6.063, 23.511], [2.166, 4.316, 21.503], [5.03, 10.462, 16.178], [8.833, 2.562, 21.988], [8.834, 6.064, 21.986], [5.024, 2.569, 23.515], [8.784, 2.504, 19.825], [0.886, 6.202, 19.017], [8.743, 7.442, 17.787], [9.944, 4.311, 21.703], [3.231, 7.928, 17.788], [3.584, 2.568, 21.986], [7.416, 0.815, 21.502], [0.959, 2.86, 18.888], [6.169, 4.317, 23.09], [9.818, 2.416, 17.317], [7.414, 4.317, 21.504], [9.132, 4.336, 17.781], [2.166, 0.818, 21.502], [9.945, 7.814, 21.699], [7.432, 0.976, 19.451], [8.273, 9.535, 19.632], [1.528, 0.239, 15.242], [7.796, 4.324, 19.337], [3.387, 1.489, 13.905], [4.695, 7.817, 21.7], [10.276, 9.563, 23.513], [1.745, 0.822, 19.297], [3.384, 6.19, 19.83], [4.651, 6.364, 18.092], [3.301, 9.623, 19.814], [5.623, 0.491, 18.849], [5.857, 0.492, 13.353], [5.545, 3.008, 13.892], [4.473, 5.848, 16.076], [6.778, 5.183, 15.276], [9.664, 9.481, 17.675], [1.989, 7.736, 13.871], [7.348, 0.751, 15.658], [8.983, 9.901, 15.602], [0.805, 6.028, 13.528], [10.769, 9.133, 14.63], [1.082, 1.93, 13.725], [9.999, 5.547, 15.24], [5.948, 7.094, 15.118], [3.286, 2.935, 16.163], [8.543, 4.243, 14.362], [6.475, 5.704, 18.657], [4.344, 2.077, 11.684], [5.892, 2.611, 16.732], [3.281, 0.804, 15.796], [0.442, 8.006, 16.547]]}, "run_times": ["melt and quench of 2 cells with the learned potential PET-MAD, 64 runs (165 atoms): 3,863 to 7,156 s each on 4 vCPUs (AMD EPYC).", "r²SCAN relaxation, 128 runs (165 atoms): 141 to 1,082 s each on 16 vCPUs (AMD EPYC, Intel Xeon).", "HSE06 single point, 4 runs (165 atoms): 471 to 678 s each on 16 vCPUs (AMD EPYC)."]}